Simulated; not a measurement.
{"formula": "Au6ZnIn", "space_group": "P4/mmm", "property": "electric field gradients and quadrupole couplings", "method": {"name": "r²SCAN", "program": "dft", "known_error": "These runs use's own PAW data, which differ from the ground state's."}, "notes": ["The gradients are for atoms at rest. Vzz is the tensor's principal value of largest size. A coupling is the size of eQVzz/h, for the isotope's tabulated quadrupole moment Q (Stone, IAEA, INDC(NDS)-0833, 2021). A site's number counts its element's sites in the structure's order.", "Spin–orbit coupling is left out, which can move the gradients at and beside Au and In. In our tests it moved some heavy elements' by next to nothing, and Bi's in Bi₂Se₃ by over half."], "caution": "Some of these results are doubtful; see the notes after them.", "values": {"sites": {"Au1": {"Vzz_1e21_V_per_m2": -8.15, "asymmetry": 0.0, "Vzz_axis": "along c", "isotope": "197Au", "quadrupole_coupling_size_MHz": 108, "highest_NQR_line_MHz": 53.9}, "Au2": {"Vzz_1e21_V_per_m2": -8.78, "asymmetry": 0.0, "Vzz_axis": "along c", "isotope": "197Au", "quadrupole_coupling_size_MHz": 116, "highest_NQR_line_MHz": 58.1}, "Au3": {"Vzz_1e21_V_per_m2": -8.69, "asymmetry": 0.08, "Vzz_axis": "at right angles to c", "isotope": "197Au", "quadrupole_coupling_size_MHz": 115, "highest_NQR_line_MHz": 57.6}, "Zn": {"Vzz_1e21_V_per_m2": -0.17, "asymmetry": 0.0, "isotope": "67Zn", "quadrupole_coupling_size_MHz": 0.499, "highest_NQR_line_MHz": 0.15}, "In": {"Vzz_1e21_V_per_m2": 1.09, "asymmetry": 0.0, "isotope": "115In", "quadrupole_coupling_size_MHz": 20.3, "highest_NQR_line_MHz": 3.39}}}, "structure": {"cell": {"a": 4.113, "c": 8.296}, "sites": [["Au", "1a", 0, 0, 0], ["Au", "1b", 0, 0, 0.5], ["Au", "4i", 0, 0.5, 0.2393], ["Zn", "1c", 0.5, 0.5, 0], ["In", "1d", 0.5, 0.5, 0.5]], "relaxed_in": "r²SCAN", "starting_structure": "a calculated one from the Alexandria database"}, "ground_state": {"method": "r²SCAN", "program": "dft", "energy_above_hull_meV_per_atom": 32, "magnetic_order": "none"}, "notes_on_the_results": {"notes": ["By Löwdin's projections in the DFT code, Au1's d orbitals hold 9.77 electrons, and dxy + dx²−y² − (dxz + dyz)/2 − dz² is +0.01, with z along the axis of Vzz; Au2's d orbitals hold 9.72 electrons, and dxy + dx²−y² − (dxz + dyz)/2 − dz² is −0.05, with z along the axis of Vzz; Au3's d orbitals hold 9.75 electrons, and dxy + dx²−y² − (dxz + dyz)/2 − dz² is −0.01, with z along the axis of Vzz. These counts move charge from anions to cations, so they compare only between sites with like neighbours, and to about 0.03 electron. A positive imbalance makes Vzz more positive, but uneven p orbitals, which aren't counted, often outweigh it.", "The gradient at Au1, Au2 and Au3 is less sure than the known error says. Those of linear gold(I) were 11 to 38% too small, and those of square-planar gold(III) up to 1.9 mm/s off, most of all where the measured one is near zero.", "At Zn and In, a coarser mesh of k-points may change the gradient by up to a quarter, or by 0.04 × 10²¹ V/m² where it is small."]}, "run_times": {"this_property": ["r²SCAN single point with electric field gradients (8 atoms, 2,744 k-points): 95 s on 4 vCPUs (Intel Xeon).", "r²SCAN single point with electric field gradients on a coarser k-mesh as a check (8 atoms, 1,280 k-points): 24 s on 4 vCPUs (Intel Xeon).", "r²SCAN single point (8 atoms, 648 k-points): 14 s on 4 vCPUs (AMD EPYC).", "Together these used 8.9 vCPU-minutes."]}}